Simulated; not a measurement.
{"formula": "Sr2Au3Sn4Ge", "space_group": "P-4m2", "property": "phonon-limited electrical resistivity", "method": {"name": "An attempt at harmonic phonons and their coupling to the electrons by linear response in PBEsol, with spin–orbit coupling", "program": "dft", "known_error": "In our tests on 16 heavy metals it gave 0.6 to 1.3 times the measured resistivities, and typically 0.85 times."}, "notes": ["The second relaxation has no spin–orbit coupling.", "It's in PBEsol since we don't run r²SCAN's linear response with spin–orbit coupling.", "The remaining notes are on the crystal's structure and ground state.", "r²SCAN puts grey tin, the reference for Sn, about 0.1 eV per atom too far below white tin, the metal (against the real difference in Mehl et al., arXiv:2010.07168). So a metal's formation energy can be about 0.1 eV too high for each Sn atom, as our fit to measured intermetallics also finds, with a wide scatter. That changes its energy above the hull only where elemental Sn is a competing phase."], "values": {"resistivity_300K_microohm_cm": null}, "structure": {"cell": {"a": 4.727, "c": 11.361}, "sites": [["Sr", "2g", 0, 0.5, 0.2436], ["Au", "1a", 0, 0, 0], ["Au", "2g", 0, 0.5, 0.6359], ["Sn", "1c", 0.5, 0.5, 0.5], ["Sn", "1d", 0, 0, 0.5], ["Sn", "2g", 0, 0.5, 0.8707], ["Ge", "1b", 0.5, 0.5, 0]], "relaxed_in": "r²SCAN", "starting_structure": "a calculated one from the Alexandria database"}, "ground_state": {"method": "r²SCAN", "program": "dft", "energy_above_hull_meV_per_atom": 32, "magnetic_order": "none"}, "notes_on_the_results": {"notes": ["No value is given. In PBEsol it has an imaginary harmonic phonon, of 4.3i meV at Γ. The crystal may distort, or be held by its atoms' own motion, or the functional may be wrong. A mode this small can also come from too few k-points. Over the two modes of that frequency, Sn has 43% of the atoms' mean square displacement, Ge 36% and Au 14%. That displacement is 100% in the plane of a and b. Of the mean square motion between Sn and its nearest neighbours (Au and Ge), nearly all is across the bonds. For the linear response, the crystal was first relaxed again in PBEsol, where its volume is 2.2% smaller."]}, "run_times": {"this_property": ["PBEsol single point, 2 runs (10 atoms): 9 s (32 k-points) and 32 s (384 k-points) on 4 vCPUs (Intel Xeon).", "PBEsol relaxation (10 atoms, 144 k-points, 5 steps): 34 s on 4 vCPUs (Intel Xeon).", "PBEsol+SOC DFPT electron–phonon coupling with its ground state, Boltzmann resistivity and Eliashberg equations, stopped early after an imaginary phonon (10 atoms, 243 k-points, 9-point q-mesh): 21 min on 60 vCPUs (Intel Xeon).", "Together these used 21 vCPU-hours."]}}